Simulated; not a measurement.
{"series": "On surfaces of HfF₄, a metal atom takes 4 CH₃ in exchange for the surface's halide", "what_changes": "the face or the site", "about": "These values are gathered from the members' own records, and the series may have further members that aren't given here. A pair of members is compared in the methods that have both. The methods disagree on it if two put it in opposite orders, each by more than any stated margin, and it's otherwise too close to tell if one is within that margin. Signs are counted likewise. A percentage is null where the mean size is within the margin. Agreement between methods doesn't show that they're right.", "quantities": [{"quantity": "the energy to take up the last ligand from its acid, in eV", "methods_and_checks": ["A model of a step in thermal atomic layer etching. Materials and reagents are varied systematically, so this pair needn't be a known or workable etch. Each value is the energy of its equation's right side less the left, so a large positive one is a very unfavourable step. What isn't in square brackets is a gas. Each gas is the one written molecule, though some would condense or form dimers, as those of Al and Ga do strongly. Plane-wave PAW DFT, with no zero-point terms. Learned potentials proposed the structures, r²SCAN+rVV10 converged them, and any other method is a single point on those. RPBE has no dispersion term, so can put a state that dispersion binds, as it does a large adsorbed molecule, far too high. This sort missed our check against the temperatures at which chlorosilanes and TiCl₄ begin to etch fluoride powders, which tests only an order. Over 17 cases, the energy of an atom's whole removal from one flat face in r²SCAN+rVV10 put 28 of 38 like pairs (74%) in the measured order, where the mark was 75% and chance gives 50%. Those cases rest on seven slabs, and no other ligand or sort of surface was tested. With two or more ligands on the atom, one search alone can miss a far lower form. "], "members": [{"member": "HfF₄(-111)", "note": "[Hf with 3 CH₃] + CH₄ → [Hf with 4 CH₃] + HF. With 3 CH₃, a form with a ligand on a neighbouring atom may lie lower. With 4 CH₃, a form with a ligand on a neighbouring atom may lie lower. With 4 CH₃, a ligand is mainly bonded to a neighbouring Hf atom. This slab ends otherwise than ZrF₄'s of the same face, with two terminal F on the site for one, so their difference isn't the element's.", "r²SCAN+rVV10": 3.27, "HSE06-D3(BJ)": 3.15, "RPBE": 3.16, "ωB97M-V": 3.21}, {"member": "HfF₄(100)", "note": "[Hf with 3 CH₃] + CH₄ → [Hf with 4 CH₃] + HF. With 3 CH₃, a form with a ligand on a neighbouring atom may lie lower. With 4 CH₃, 1 CH₃ lies under the surface, and no way there was calculated. So that state's energy isn't that of binding on top. By DFT, the surface with 4 CH₃ on its Hf atom and 4 F fewer is metastable by about 0.3 eV.", "r²SCAN+rVV10": 3.05, "HSE06-D3(BJ)": 2.91, "rev-vdW-DF2": 2.94, "ωB97M-V": 2.99}, {"member": "HfF₄(100) with one added HfF₄ unit", "note": "One of its states wasn't found as a sound minimum, though it may have one."}, {"member": "amorphous HfF₄", "note": "[Hf with 3 CH₃] + CH₄ → [Hf with 4 CH₃] + HF. With 3 CH₃, a form with a ligand on a neighbouring atom may lie lower. With 4 CH₃, a form with a ligand on a neighbouring atom may lie lower. Its own record lists a doubt.", "r²SCAN+rVV10": 2.95, "HSE06-D3(BJ)": 2.84, "rev-vdW-DF2": 2.94, "RPBE": 3.37, "ωB97M-V": 2.9}]}, {"quantity": "the energy for the atom to leave with its ligands, in eV", "methods_and_checks": ["A model of a step in thermal atomic layer etching. Materials and reagents are varied systematically, so this pair needn't be a known or workable etch. Each value is the energy of its equation's right side less the left, so a large positive one is a very unfavourable step. What isn't in square brackets is a gas. Each gas is the one written molecule, though some would condense or form dimers, as those of Al and Ga do strongly. Plane-wave PAW DFT, with no zero-point terms. Learned potentials proposed the structures, r²SCAN+rVV10 converged them, and any other method is a single point on those. RPBE has no dispersion term, so can put a state that dispersion binds, as it does a large adsorbed molecule, far too high. This sort missed our check against the temperatures at which chlorosilanes and TiCl₄ begin to etch fluoride powders, which tests only an order. Over 17 cases, the energy of an atom's whole removal from one flat face in r²SCAN+rVV10 put 28 of 38 like pairs (74%) in the measured order, where the mark was 75% and chance gives 50%. Those cases rest on seven slabs, and no other ligand or sort of surface was tested. With two or more ligands on the atom, one search alone can miss a far lower form. "], "members": [{"member": "HfF₄(-111)", "note": "[Hf with 4 CH₃] → [vacancy] + Hf(CH₃)₄. With 4 CH₃, a form with a ligand on a neighbouring atom may lie lower. With 4 CH₃, a ligand is mainly bonded to a neighbouring Hf atom. This slab ends otherwise than ZrF₄'s of the same face, with two terminal F on the site for one, so their difference isn't the element's.", "r²SCAN+rVV10": 1.66, "HSE06-D3(BJ)": 1.57, "rev-vdW-DF2": 1.18, "ωB97M-V": 1.64}, {"member": "HfF₄(100)", "note": "[Hf with 4 CH₃] → [vacancy] + Hf(CH₃)₄. With 4 CH₃, 1 CH₃ lies under the surface, and no way there was calculated. So that state's energy isn't that of binding on top. By DFT, the surface with 4 CH₃ on its Hf atom and 4 F fewer is metastable by about 0.3 eV.", "r²SCAN+rVV10": 2.34, "HSE06-D3(BJ)": 2.01, "rev-vdW-DF2": 1.45, "ωB97M-V": 2.42}, {"member": "HfF₄(100) with one added HfF₄ unit", "note": "One of its states wasn't found as a sound minimum, though it may have one."}, {"member": "amorphous HfF₄", "note": "[Hf with 4 CH₃] → [vacancy] + Hf(CH₃)₄. With 4 CH₃, a form with a ligand on a neighbouring atom may lie lower. Its own record lists a doubt.", "r²SCAN+rVV10": 2.16, "HSE06-D3(BJ)": 1.97, "rev-vdW-DF2": 1.47, "ωB97M-V": 2.23}]}, {"quantity": "the energy of the whole removal from this site, in eV", "methods_and_checks": ["A model of a step in thermal atomic layer etching. Materials and reagents are varied systematically, so this pair needn't be a known or workable etch. Each value is the energy of its equation's right side less the left, so a large positive one is a very unfavourable step. What isn't in square brackets is a gas. Each gas is the one written molecule, though some would condense or form dimers, as those of Al and Ga do strongly. Plane-wave PAW DFT, with no zero-point terms. Learned potentials proposed the structures, r²SCAN+rVV10 converged them, and any other method is a single point on those. RPBE has no dispersion term, so can put a state that dispersion binds, as it does a large adsorbed molecule, far too high. This sort missed our check against the temperatures at which chlorosilanes and TiCl₄ begin to etch fluoride powders, which tests only an order. Over 17 cases, the energy of an atom's whole removal from one flat face in r²SCAN+rVV10 put 28 of 38 like pairs (74%) in the measured order, where the mark was 75% and chance gives 50%. Those cases rest on seven slabs, and no other ligand or sort of surface was tested. With two or more ligands on the atom, one search alone can miss a far lower form. "], "members": [{"member": "HfF₄(-111)", "note": "[surface] + 4 CH₄ → [vacancy] + Hf(CH₃)₄ + 4 HF. This slab ends otherwise than ZrF₄'s of the same face, with two terminal F on the site for one, so their difference isn't the element's.", "r²SCAN+rVV10": 12.82, "HSE06-D3(BJ)": 12.14, "rev-vdW-DF2": 11.97, "RPBE": 10.72, "ωB97M-V": 12.53}, {"member": "HfF₄(100)", "note": "[surface] + 4 CH₄ → [vacancy] + Hf(CH₃)₄ + 4 HF.", "r²SCAN+rVV10": 13.5, "HSE06-D3(BJ)": 12.57, "rev-vdW-DF2": 12.31, "RPBE": 10.36, "ωB97M-V": 13.27}, {"member": "HfF₄(100) with one added HfF₄ unit", "note": "[surface] + 4 CH₄ → [vacancy] + Hf(CH₃)₄ + 4 HF. It starts from a rebuilt surface, 0.09 eV below the prepared one in r²SCAN+rVV10, in which the Hf atom has 6 F as neighbours. HSE06-D3(BJ), rev-vdW-DF2 and above all RPBE put the prepared surface below the rebuilt one, which shifts their values wherever only one side is rebuilt.", "r²SCAN+rVV10": 12.07, "HSE06-D3(BJ)": 10.95, "rev-vdW-DF2": 10.89, "RPBE": 8.77, "ωB97M-V": 11.85}, {"member": "amorphous HfF₄", "note": "[surface] + 4 CH₄ → [vacancy] + Hf(CH₃)₄ + 4 HF. Its own record lists a doubt.", "r²SCAN+rVV10": 12.85, "HSE06-D3(BJ)": 12.07, "rev-vdW-DF2": 11.85, "RPBE": 10.27, "ωB97M-V": 12.63}], "agreement": {"margin": 0.03, "all methods but RPBE": {"on_each_member's_sign": {"agree": 4, "disagree": 0}, "on_each_pair's_order": {"agree": 5, "disagree": 1}}, "all methods": {"on_each_member's_sign": {"agree": 4, "disagree": 0}, "on_each_pair's_order": {"agree": 4, "disagree": 2}}, "HSE06-D3(BJ) against r²SCAN+rVV10": {"on_each_member's_sign": {"agree": 4, "disagree": 0}, "on_each_pair's_order": {"agree": 5, "disagree": 0, "too_close_to_tell": 1}, "mean_difference": -0.877, "mean_absolute_difference_as_percent_of_the_mean_size": 6.9, "mean_absolute_difference_in_changes_between_members_as_percent_of_their_mean_size": 34.0}, "rev-vdW-DF2 against r²SCAN+rVV10": {"on_each_member's_sign": {"agree": 4, "disagree": 0}, "on_each_pair's_order": {"agree": 5, "disagree": 0, "too_close_to_tell": 1}, "mean_difference": -1.05, "mean_absolute_difference_as_percent_of_the_mean_size": 8.2, "mean_absolute_difference_in_changes_between_members_as_percent_of_their_mean_size": 27.8}, "ωB97M-V against r²SCAN+rVV10": {"on_each_member's_sign": {"agree": 4, "disagree": 0}, "on_each_pair's_order": {"agree": 5, "disagree": 0, "too_close_to_tell": 1}, "mean_difference": -0.24, "mean_absolute_difference_as_percent_of_the_mean_size": 1.9, "mean_absolute_difference_in_changes_between_members_as_percent_of_their_mean_size": 5.1}, "RPBE against r²SCAN+rVV10": {"on_each_member's_sign": {"agree": 4, "disagree": 0}, "on_each_pair's_order": {"agree": 4, "disagree": 1, "too_close_to_tell": 1}, "mean_difference": -2.78, "mean_absolute_difference_as_percent_of_the_mean_size": 21.7, "mean_absolute_difference_in_changes_between_members_as_percent_of_their_mean_size": 96.3}}}, {"quantity": "the energy to take up the last ligand from another reagent, in eV", "methods_and_checks": ["A model of a step in thermal atomic layer etching. Materials and reagents are varied systematically, so this pair needn't be a known or workable etch. Each value is the energy of its equation's right side less the left, so a large positive one is a very unfavourable step. What isn't in square brackets is a gas. Each gas is the one written molecule, though some would condense or form dimers, as those of Al and Ga do strongly. Plane-wave PAW DFT, with no zero-point terms. Learned potentials proposed the structures, r²SCAN+rVV10 converged them, and any other method is a single point on those. RPBE has no dispersion term, so can put a state that dispersion binds, as it does a large adsorbed molecule, far too high. This sort missed our check against the temperatures at which chlorosilanes and TiCl₄ begin to etch fluoride powders, which tests only an order. Over 17 cases, the energy of an atom's whole removal from one flat face in r²SCAN+rVV10 put 28 of 38 like pairs (74%) in the measured order, where the mark was 75% and chance gives 50%. Those cases rest on seven slabs, and no other ligand or sort of surface was tested. With two or more ligands on the atom, one search alone can miss a far lower form. "], "members": [{"member": "HfF₄(-111)", "note": "[Hf with 3 CH₃] + Al(CH₃)₃ → [Hf with 4 CH₃] + AlF(CH₃)₂. With 3 CH₃, a form with a ligand on a neighbouring atom may lie lower. With 4 CH₃, a form with a ligand on a neighbouring atom may lie lower. With 4 CH₃, a ligand is mainly bonded to a neighbouring Hf atom. This slab ends otherwise than ZrF₄'s of the same face, with two terminal F on the site for one, so their difference isn't the element's.", "r²SCAN+rVV10": 1.1, "HSE06-D3(BJ)": 1.11, "rev-vdW-DF2": 1.01, "RPBE": 1.1, "ωB97M-V": 1.1}, {"member": "HfF₄(100)", "note": "[Hf with 3 CH₃] + Al(CH₃)₃ → [Hf with 4 CH₃] + AlF(CH₃)₂. With 3 CH₃, a form with a ligand on a neighbouring atom may lie lower. With 4 CH₃, 1 CH₃ lies under the surface, and no way there was calculated. So that state's energy isn't that of binding on top. By DFT, the surface with 4 CH₃ on its Hf atom and 4 F fewer is metastable by about 0.3 eV.", "r²SCAN+rVV10": 0.88, "HSE06-D3(BJ)": 0.87, "rev-vdW-DF2": 0.84, "ωB97M-V": 0.87}, {"member": "HfF₄(100) with one added HfF₄ unit", "note": "One of its states wasn't found as a sound minimum, though it may have one."}, {"member": "amorphous HfF₄", "note": "[Hf with 3 CH₃] + Al(CH₃)₃ → [Hf with 4 CH₃] + AlF(CH₃)₂. With 3 CH₃, a form with a ligand on a neighbouring atom may lie lower. With 4 CH₃, a form with a ligand on a neighbouring atom may lie lower. Its own record lists a doubt.", "r²SCAN+rVV10": 0.78, "rev-vdW-DF2": 0.84, "ωB97M-V": 0.79}]}, {"quantity": "the energy of the whole removal from this site by that reagent, in eV", "methods_and_checks": ["A model of a step in thermal atomic layer etching. Materials and reagents are varied systematically, so this pair needn't be a known or workable etch. Each value is the energy of its equation's right side less the left, so a large positive one is a very unfavourable step. What isn't in square brackets is a gas. Each gas is the one written molecule, though some would condense or form dimers, as those of Al and Ga do strongly. Plane-wave PAW DFT, with no zero-point terms. Learned potentials proposed the structures, r²SCAN+rVV10 converged them, and any other method is a single point on those. RPBE has no dispersion term, so can put a state that dispersion binds, as it does a large adsorbed molecule, far too high. This sort missed our check against the temperatures at which chlorosilanes and TiCl₄ begin to etch fluoride powders, which tests only an order. Over 17 cases, the energy of an atom's whole removal from one flat face in r²SCAN+rVV10 put 28 of 38 like pairs (74%) in the measured order, where the mark was 75% and chance gives 50%. Those cases rest on seven slabs, and no other ligand or sort of surface was tested. With two or more ligands on the atom, one search alone can miss a far lower form. "], "members": [{"member": "HfF₄(-111)", "note": "[surface] + 4 Al(CH₃)₃ → [vacancy] + Hf(CH₃)₄ + 4 AlF(CH₃)₂. This slab ends otherwise than ZrF₄'s of the same face, with two terminal F on the site for one, so their difference isn't the element's.", "r²SCAN+rVV10": 4.13, "HSE06-D3(BJ)": 3.98, "rev-vdW-DF2": 3.56, "RPBE": 2.48, "ωB97M-V": 4.07}, {"member": "HfF₄(100)", "note": "[surface] + 4 Al(CH₃)₃ → [vacancy] + Hf(CH₃)₄ + 4 AlF(CH₃)₂.", "r²SCAN+rVV10": 4.82, "HSE06-D3(BJ)": 4.42, "rev-vdW-DF2": 3.9, "RPBE": 2.12, "ωB97M-V": 4.8}, {"member": "HfF₄(100) with one added HfF₄ unit", "note": "[surface] + 4 Al(CH₃)₃ → [vacancy] + Hf(CH₃)₄ + 4 AlF(CH₃)₂. It starts from a rebuilt surface, 0.09 eV below the prepared one in r²SCAN+rVV10, in which the Hf atom has 6 F as neighbours. HSE06-D3(BJ), rev-vdW-DF2 and above all RPBE put the prepared surface below the rebuilt one, which shifts their values wherever only one side is rebuilt.", "r²SCAN+rVV10": 3.39, "HSE06-D3(BJ)": 2.8, "rev-vdW-DF2": 2.47, "ωB97M-V": 3.39}, {"member": "amorphous HfF₄", "note": "[surface] + 4 Al(CH₃)₃ → [vacancy] + Hf(CH₃)₄ + 4 AlF(CH₃)₂. Its own record lists a doubt.", "r²SCAN+rVV10": 4.17, "HSE06-D3(BJ)": 3.91, "rev-vdW-DF2": 3.43, "RPBE": 2.03, "ωB97M-V": 4.17}]}]}